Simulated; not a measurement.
{"formula": "YMn7O12", "space_group": "Im-3", "property": "plasma frequency and Fermi velocity", "method": {"name": "r²SCAN+U (U = 1.7 eV on Mn)", "program": "The DFT code and BoltzTraP2 26.3.1", "known_error": "In our tests on 28 metals, its plasma frequencies missed the measured ones by 13% in the median and were mostly too high, most of all in the magnets Fe and FeSn, at 1.7 and 2.6 times the measured."}, "notes": ["BoltzTraP2 interpolated the bands from 148 irreducible k-points. The sums over the Fermi surface are at 300 K, without spin–orbit coupling. The plasma frequency is Drude's, unscreened. All electrons are taken to have one mean free path λ, which isn't calculated. Correlations that make electrons heavier are left out.", "These figures depend on the U, and this method can leave a real Mott insulator metallic.", "These are the figures of the magnetic order that is given, and can change much with that order.", "The remaining notes are on the crystal's structure and ground state.", "r²SCAN+U can choose the wrong magnetic order, or give one to a crystal that really has none."], "caution": "The crystal's structure or ground state is in some doubt; see the notes after the results.", "structure": {"cell": {"a": 7.433}, "sites": [["Y", "2a", 0, 0, 0], ["Mn", "6b", 0, 0.5, 0.5], ["Mn", "8c", 0.25, 0.25, 0.25], ["O", "24g", 0, 0.1734, 0.3047]], "relaxed_in": "r²SCAN+U (U = 1.7 eV on Mn)", "starting_structure": "a calculated one from the Open Quantum Materials Database"}, "values": {"plasma_frequency_eV": 2.44, "rms_fermi_velocity_1e5_m_per_s": 3.9, "resistivity_times_mean_free_path_1e-16_ohm_m2": 35.5, "spin_polarisation_of_current_percent": 100}, "ground_state": {"method": "r²SCAN+U", "program": "dft", "energy_above_hull_meV_per_atom": 48, "magnetic_order": "ferromagnetic", "kind_of_order_is_decided_in_this_method": false}, "notes_on_the_results": {"notes": ["The mean plasma frequency is 2.44 eV for the majority spin and 0.00 eV for the minority spin, which add in squares. In these sums the two spins have 0.15 and 0.00 states per eV and atom. With one relaxation time, the current's spin polarisation is 100%, in favour of the majority spin.", "The remaining notes are on the crystal's structure and ground state.", "The Mn ions lie on a symmetry axis and, by a rough count from the net moment, may have their d level partly filled, and no run started from a Jahn–Teller distortion that alternates from ion to ion. So r²SCAN+U could have missed a gap that needs such a distortion, or an order of the orbitals or charges.", "The crystal comes out as a metal with its U, which suits insulators: a U favours moments, and an order of charges or orbitals that would open a gap can be missed."]}, "run_times": {"this_property": ["r²SCAN+U single point with band energies, 5 runs (20 atoms, 8×8×8 k-mesh, spin-polarised): from 11 s (bands at 24 k-points) to 36 s (bands at 320 k-points) on 16 vCPUs, summing to 2.0 min.", "BoltzTraP2, band interpolation and Boltzmann transport, 3 runs (20 atoms, 8 bands): from 3 s (24 irreducible k-points) to 6 s (148 irreducible k-points) on 4 vCPUs (Intel Xeon), summing to 13 s.", "Together these used 34 vCPU-minutes."]}}